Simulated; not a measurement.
{"formula": "Nd10S19", "space_group": "P4_2/n", "property": "relaxed structure and formation energy", "method": {"name": "r²SCAN", "program": "our DFT code", "known_error": "On compounds of trivalent lanthanides with 4f in the core in our tests, it missed measured volumes by 1.5% and five formation enthalpies by 0.1 eV per atom on average. Its competing phases and elements may have used any of our builds. Put on one zero, their energies agreed within 0.13 meV per atom in nine of ten, but about one magnetic run in fifty ended in another state."}, "notes": ["A learned potential took the relaxation's first steps, and DFT finished it. No distortion of lower symmetry was looked for, except any that an order of spins or orbitals brings, so the crystal may be unstable against one.", "The hull is built from a list of measured and predicted phases of these elements, in the same method. Most of those were relaxed by a learned potential and then loosely by DFT, which in a few left the potential's cell as it was.", "A label such as Nd1 counts that element's sites, in the structure's order.", "The formation energy is relative to double hcp Nd and orthorhombic S₈.", "Our list of phases has no other structure of this formula, so none was compared.", "Nd is calculated as trivalent, with its 4f electrons held in the core, so their moment and levels are left out. Its PAW file is pslibrary's, regenerated with an added f projector that was set by agreement with VASP.", "Holding 4f in the core leaves false steps in formation energy from one lanthanide to the next. The energy above the hull mostly cancels these steps. A frozen 4f shell overstates the lanthanides' contraction. In our r²SCAN tests against measured cells, insulators' volumes were typically 2% too large with Pr or Nd and 1 to 2% too small with Dy to Tm, against 0.5% too large with Y, La or Lu."], "values": {"formation_energy_eV_per_atom": -2.095, "energy_above_hull_meV_per_atom": 0, "band_gap_eV": 0.74, "gap_is_direct": true, "least_direct_gap_eV": 0.74, "density_g_per_cm3": 5.22, "volume_Å3_per_atom": 22.49, "magnetic_order_without_4f_moments": "none", "dimensions_of_bonding": 3, "is_polar": false, "nearest_neighbours_Å": {"S–S": 2.14, "Nd–S": 2.86}, "neighbours": {"Nd1": "9 S at 2.90 to 2.99 Å", "Nd2": "9 S at 2.90 to 3.18 Å", "Nd3": "8 S at 2.86 to 3.12 Å", "S1": "4 Nd at 2.93 Å", "S2, S4 and S5": "5 Nd at 2.86 to 3.01 Å", "S3 and S6": "1 S at 2.14 Å and 4 Nd at 2.89 to 3.18 Å"}, "shortest_distances_of_other_pairs_Å": {"Nd–Nd": 3.96}, "lowest_mixture_of_other_formulas": [{"formula": "NdS2", "space_group": "P2_1/c", "share_of_atoms": 0.828, "formation_energy_eV_per_atom": -2.027, "structure_is_from": "the Materials Project"}, {"formula": "Nd2S3", "space_group": "Pnma", "share_of_atoms": 0.172, "formation_energy_eV_per_atom": -2.39, "structure_is_from": "the Materials Project"}], "energy_above_that_mixture_meV_per_atom": -5}, "structure": {"origin_choice": 2, "cell": {"a": 8.967, "c": 16.221}, "sites": [["Nd", "4e", 0.75, 0.25, 0.1142], ["Nd", "8g", 0.0408, 0.1517, 0.3774], ["Nd", "8g", 0.0557, 0.1455, 0.8973], ["S", "2a", 0.25, 0.25, 0.25], ["S", "4e", 0.75, 0.25, 0.4342], ["S", "8g", 0.0298, 0.6978, 0.2509], ["S", "8g", 0.049, 0.1517, 0.0737], ["S", "8g", 0.0532, 0.1482, 0.5619], ["S", "8g", 0.0779, 0.612, 0.7501]], "relaxed_in": "r²SCAN", "before_relaxation": {"source": "a calculated one from the Materials Project", "space_group": "P4_2/n", "origin_choice": 2, "cell": {"a": 8.965, "c": 16.208}, "sites": [["Nd", "4e", 0.75, 0.25, 0.1141], ["Nd", "8g", 0.0409, 0.1519, 0.3774], ["Nd", "8g", 0.0557, 0.1456, 0.8973], ["S", "2a", 0.25, 0.25, 0.25], ["S", "4e", 0.75, 0.25, 0.4341], ["S", "8g", 0.0301, 0.6978, 0.2509], ["S", "8g", 0.049, 0.1518, 0.0736], ["S", "8g", 0.0532, 0.1482, 0.562], ["S", "8g", 0.0787, 0.6116, 0.75]]}}, "notes_on_the_results": {"notes": ["Through their 9 S, Nd1 and Nd2 each share faces with 4 Nd, edges with 8 Nd, and corners with 4 Nd. Through its 8 S, Nd3 shares faces with 3 Nd, edges with 7 Nd, and corners with 6 Nd.", "The relaxed crystal is itself among the listed phases, one from the Materials Project, and the Materials Project or the COD lists a sample in its space group.", "No moments survive from a start with parallel spins.", "The band gap is direct, at Γ.", "At its size, the gap in r²SCAN is typically 20 to 40% too narrow, by our tests, and can be under half the real one."]}, "run_times": {"relaxation_and_ground_state": ["The learned potential PET-OMat, first guess at the structure, which DFT may not use (58 atoms): 7 s on 4 vCPUs (Intel Xeon).", "Our DFT code, r²SCAN single point, 3 runs (58 atoms): from 95 s (8 k-points, spin-polarised) to 1.9 min (64 k-points) on 4 vCPUs, summing to 5.2 min.", "Our DFT code, r²SCAN relaxation (58 atoms, 18 k-points, 6 steps): 4 s on one H100 GPU.", "Our DFT code, r²SCAN single point with band energies (58 atoms, 18 k-points, bands at 34 k-points): 4 s on one H100 GPU.", "Our DFT code, r²SCAN single point with band energies (58 atoms, 18 k-points, bands at 3 k-points): 44 s on 4 vCPUs (Intel Xeon).", "Together these used 24 vCPU-minutes and 8 s of an H100."]}}